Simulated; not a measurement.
{"formula": "C16H12FeN6S4", "space_group": "P2_1/c", "property": "magnetic ground state among collinear orders", "method": {"name": "r²SCAN+rVV10", "program": "dft", "known_error": "On metals of V to Ni other than oxides and halides in our tests, it told rightly whether a magnet has a net moment or is an antiferromagnet in 82 of 96, made strong magnets' net moments 14% too large on average, and gave moments to 13 of 22 that have no magnetic order. Its competing phases and elements may have used any of our builds. Put on one zero, their energies agreed within 0.13 meV per atom in nine of ten, but about one magnetic run in fifty ended in another state."}, "notes": ["The moments are spins alone, and a site's is that within a sphere whose radius is about 0.4 of its atom's shortest bond.", "A label such as N2 counts that element's sites, in the structure's order.", "In our tests, without rVV10, r²SCAN made most magnetic metals' net moments too large, a few by over half. A weak moment can be several times too large, and even a large one may not be real.", "Without a U, r²SCAN+rVV10 can turn an insulating salt or complex with moments into a metal."], "caution": "Some of these results are doubtful; see the notes after them.", "values": {"magnetic_order": "ferromagnetic", "kind_of_order_is_decided_in_this_method": false, "net_moment_μB_per_formula_unit": 4.0, "magnetisation_T": 0.099, "site_moments_μB": {"Fe": 3.56, "N2": 0.03}, "spin_polarisation_at_fermi_level_percent": -80, "whole_band_gap_of_the_insulating_spin_eV": 1.24, "list_of_orders": [{"order": "parallel spins", "energy_meV_per_magnetic_atom": 0}, {"order": "spins opposed in none of the Fe–Fe pairs at 5.69 Å and all at 9.27 Å", "energy_meV_per_magnetic_atom": 0.1}, {"order": "spins opposed in none of the Fe–Fe pairs at 5.69 Å and half at 9.27 Å", "energy_meV_per_magnetic_atom": 5.5}, {"order": "spins opposed in all of the Fe–Fe pairs at 5.69 Å and none at 9.27 Å", "energy_meV_per_magnetic_atom": 21}]}, "structure": {"cell": {"a": 5.685, "b": 11.317, "c": 14.687, "beta": 94.76}, "sites": [["Fe", "2a", 0, 0, 0], ["C", "4e", 0.0476, 0.0221, 0.5404], ["C", "4e", 0.0761, 0.6605, 0.6807], ["C", "4e", 0.2571, 0.5219, 0.0909], ["C", "4e", 0.3274, 0.0293, 0.6762], ["C", "4e", 0.396, 0.6153, 0.061], ["C", "4e", 0.41, 0.153, 0.3852], ["C", "4e", 0.4776, 0.6227, 0.4451], ["C", "4e", 0.4795, 0.0127, 0.2719], ["N", "4e", 0.0285, 0.5942, 0.6201], ["N", "4e", 0.2883, 0.5897, 0.4588], ["N", "4e", 0.3516, 0.1015, 0.3037], ["H", "4e", 0.0369, 0.5955, 0.9276], ["H", "4e", 0.2094, 0.1342, 0.2639], ["H", "4e", 0.2271, 0.1018, 0.7015], ["H", "4e", 0.354, 0.6593, -0.0037], ["H", "4e", 0.2965, 0.2237, 0.405], ["H", "4e", 0.421, 0.5204, 0.7049], ["S", "4e", 0.1429, 0.7485, 0.766], ["S", "4e", 0.2599, 0.1689, 0.0752]], "relaxed_in": "r²SCAN+rVV10", "starting_structure": "a measured one from the Crystallography Open Database"}, "ground_state": {"method": "r²SCAN+rVV10", "program": "dft", "energy_above_hull_meV_per_atom": 243}, "notes_on_the_results": {"notes": ["By their coarse meshes of k-points, the list's energies can be several meV off.", "The polarisation is averaged over about 0.1 eV, and is negative since it favours the minority spin.", "The magnetic order is undecided, since the lowest states are too close to rank with confidence. One of them has opposed spins and no net moment, and the values are for another.", "This is the lowest state found from seven collinear starts. The list's distances and energies, per Fe, are from rougher runs with fewer k-points, on the structure relaxed from parallel spins. With the full k-points, and relaxed only where that promised a gain, the best other state lies 0.1 meV per Fe higher. The list leaves out further states, from +21 up.", "The ground state's Fermi level lies about 0.4 eV above a gap of about 0.8 eV, with 2 electrons between them for every 78 atoms, and about 1.0 eV below a gap of about 0.6 eV, with 8 holes between them for every 78 atoms. It is a half-metal, with its gap in the majority spin. The polarisation's average reaches an edge of that gap, so the polarisation isn't a half-metal's 100% in the other spin, and the crystal may only be near one."]}}